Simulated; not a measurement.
{"formula": "Mg3IrAl3Ge2", "space_group": "P-62m", "property": "relaxed structure and formation energy", "method": {"name": "r²SCAN", "program": "dft", "known_error": "On alloys and other crystals with few anions or none in our tests, it missed measured formation enthalpies by 0.05 eV per atom and volumes by 1.5% on average. Its competing phases and elements may have used any of our builds. Put on one zero, their energies agreed within 0.13 meV per atom in nine of ten, but about one magnetic run in fifty ended in another state."}, "notes": ["A learned potential took the relaxation's first steps, and DFT finished it. No distortion of lower symmetry was looked for, except any that an order of spins or orbitals brings, so the crystal may be unstable against one.", "The values with spin–orbit coupling rest on a further run, with no atom moved. All the others leave it out.", "The hull is built from a list of measured and predicted phases of these elements, in the same method. Most of those were relaxed by a learned potential and then loosely by DFT, which in a few left the potential's cell as it was.", "In our tests the cohesive energies of 22 transition metals missed by 0.4 eV per atom on average, and a compound carries its elements' errors in proportion.", "The states at the Fermi level are averaged over about 0.1 eV.", "The formation energy is relative to hcp Mg, fcc Ir, fcc Al and diamond Ge.", "Our list of phases has no other structure of this formula, so none was compared."], "values": {"formation_energy_eV_per_atom": -0.435, "energy_above_hull_meV_per_atom": 70, "cohesive_energy_eV_per_atom": 3.86, "band_gap_eV": 0.0, "states_at_fermi_level_per_eV_per_atom": 0.43, "unenhanced_sommerfeld_coefficient_mJ_per_K2_per_mol_of_atoms": 1.01, "density_g_per_cm3": 5.21, "volume_Å3_per_atom": 17.4, "magnetic_order": "none", "formation_energy_with_spin_orbit_eV_per_atom": -0.43, "band_gap_with_spin_orbit_eV": 0.0, "states_at_fermi_level_with_spin_orbit_per_eV_per_atom": 0.41, "dimensions_of_bonding": 3, "is_polar": false, "nearest_neighbours_Å": {"Ir–Al": 2.56, "Al–Ge": 2.62, "Mg–Ir": 2.7}, "neighbours": {"Mg": "1 Ir at 2.70 Å, 4 Ge at 2.86 Å and 6 Al (4 at 3.08 and 2 at 3.13 Å)", "Ir": "6 Al at 2.56 Å and 3 Mg at 2.70 Å", "Al": "2 Ir at 2.56 Å, 2 Ge at 2.62 Å, 2 Al at 2.81 Å and 6 Mg (4 at 3.08 and 2 at 3.13 Å)", "Ge": "3 Al at 2.62 Å and 6 Mg at 2.86 Å"}, "shortest_distances_of_other_pairs_Å": {"Mg–Mg": 3.57, "Ge–Ge": 3.9, "Ir–Ir": 3.97}, "lowest_mixture_of_other_formulas": [{"formula": "Mg2Ge", "space_group": "Fm-3m", "share_of_atoms": 0.5, "formation_energy_eV_per_atom": -0.351, "structure_is_from": "the Materials Project"}, {"formula": "IrAl3", "space_group": "P6_3/mmc", "share_of_atoms": 0.444, "formation_energy_eV_per_atom": -0.742, "structure_is_from": "the Materials Project"}, {"formula": "Ge", "share_of_atoms": 0.056}], "energy_above_that_mixture_meV_per_atom": 70}, "structure": {"cell": {"a": 6.751, "c": 3.968}, "sites": [["Mg", "3f", 0.4004, 0, 0], ["Ir", "1a", 0, 0, 0], ["Al", "3g", 0.7595, 0, 0.5], ["Ge", "2d", "1/3", "2/3", 0.5]], "relaxed_in": "r²SCAN", "before_relaxation": {"source": "a calculated one from the Alexandria database", "space_group": "P-62m", "cell": {"a": 6.826, "c": 3.976}, "sites": [["Mg", "3f", 0.3979, 0, 0], ["Ir", "1a", 0, 0, 0], ["Al", "3g", 0.7595, 0, 0.5], ["Ge", "2d", "1/3", "2/3", 0.5]]}}, "notes_on_the_results": {"notes": ["No lower state came from starting with parallel or opposed spins."]}, "run_times": {"relaxation_and_ground_state": ["The learned potential PET-MAD, first guess at the structure, which DFT may not use (9 atoms): 22 s on 4 vCPUs (Intel Xeon).", "r²SCAN single point, 11 runs: from 10 s (9 atoms, 243 k-points, light settings) to 31 s (18 atoms, 135 k-points, spin-polarised, light settings) on 4 vCPUs (AMD EPYC), summing to 3.1 min.", "r²SCAN single point, 2 runs (18 atoms, spin-polarised, light settings): 18 s (162 k-points) and 18 s (180 k-points) on 16 vCPUs (AMD EPYC).", "r²SCAN relaxation (9 atoms, 360 k-points, 5 steps): 23 s on 4 vCPUs (AMD EPYC).", "r²SCAN relaxation (9 atoms, 832 k-points, 6 steps): 12 s on 16 vCPUs (AMD EPYC).", "r²SCAN single point with band energies (9 atoms, 360 k-points, bands at 144 k-points): 8 s on 16 vCPUs (AMD EPYC).", "r²SCAN single point with density of states (9 atoms, 200 k-points, 1,600-point k-mesh for the density of states): 18 s on 4 vCPUs (AMD EPYC).", "r²SCAN+SOC single point with density of states (9 atoms, 200 k-points, 1,600-point k-mesh for the density of states): 18 s on 16 vCPUs (AMD EPYC).", "Together these used 36 vCPU-minutes."]}}